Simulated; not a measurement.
{"formula": "Mg2Ge0.371Si0.629", "space_group": "Fm-3m", "property": "random alloy", "of": {"alloy": "Mg2Ge1-xSix", "x": 0.629}, "method": {"name": "r²SCAN on a special quasirandom cell of 105 atoms, at 0 K and without the entropy of mixing; the gap is HSE06's without spin–orbit coupling, self-consistent on one k-point, plus what a dense mesh adds in the end members, and with degenerate band edges averaged", "program": "The DFT code, and icet 4.0 for the arrangement", "known_error": "In our tests on 27 semiconductors to which it gave under 1 eV, HSE06 missed the measured gap by 0.2 eV on average; in 15 alloys, mostly of tetrahedral semiconductors, its bowing was 0.2 eV off on average."}, "notes": ["The distances are means over each shared site's 8 nearest atoms.", "The formation energy is relative to hcp Mg, diamond Ge and diamond Si.", "Our list of phases has no other structure of this formula, so none was compared."], "structure": {"cell": {"a": 6.348}, "sites": [["Mg", "8c", 0.25, 0.25, 0.25], [{"Ge": 0.371, "Si": 0.629}, "4a", 0, 0, 0]], "relaxed_in": "r²SCAN", "starting_structure": "one between the relaxed Mg2Ge and Mg2Si, both begun in the structure of Mg2Ge, which is a measured one from the Crystallography Open Database"}, "values": {"band_gap_eV": 0.54, "band_gap_with_spin_orbit_eV": 0.51, "gap_type": "indirect", "valence_top_at": "Γ", "conduction_bottom_at": "X", "bowing_at_this_x_eV": 0.02, "end_members_gaps_in_this_structure_eV": {"Mg2Ge": 0.51, "Mg2Si": 0.56}, "mixing_energy_meV_per_atom": 0.0, "interaction_parameter_eV_per_shared_site": 0.0, "formation_energy_eV_per_atom": -0.259, "density_g_per_cm3": 2.42, "volume_Å3_per_atom": 21.32, "volume_above_vegards_law_percent": 0.0, "mean_nearest_neighbour_distances_Å": {"Mg–Ge": 2.75, "Mg–Si": 2.75}}, "ground_state": {"method": "r²SCAN", "program": "dft", "energy_above_hull_meV_per_atom": 0}, "notes_on_the_results": {"notes": ["The gap with spin–orbit coupling is HSE06's, less the 0.03 eV that the coupling takes from r²SCAN's gap in this cell.", "The structure is the supercell's average, in Mg2Ge's symmetry, and the atoms lie up to 0.01 Å from its sites. A learned potential took the relaxation's first steps, and DFT finished it."]}, "run_times": {"this_property": ["The learned potential PET-MAD, first guess at the structure, which DFT may not use, 2 runs (3 atoms): 13 to 15 s each on 4 vCPUs (AMD EPYC).", "r²SCAN single point, 6 runs (3 atoms): from 5 s (5×5×5 k-mesh, spin-polarised) to 7 s (280 k-points) on 4 vCPUs (AMD EPYC), summing to 33 s.", "r²SCAN relaxation, 2 runs (3 atoms, 7×7×7 k-mesh): 5 s (2 steps) and 5 s (4 steps) on 4 vCPUs (AMD EPYC).", "r²SCAN relaxation (105 atoms, 2×2×2 k-mesh, 3 steps): 77 s on 16 vCPUs (AMD EPYC).", "r²SCAN single point with band energies, 9 runs (3 atoms): from 2 s (7×7×7 k-mesh, bands at 11 k-points) to 5 s (7×7×7 k-mesh, bands at 17 k-points) on 4 vCPUs (AMD EPYC), summing to 35 s.", "r²SCAN single point with band energies (105 atoms, 1 k-point, bands at 4 k-points): 29 s on 16 vCPUs (AMD EPYC).", "The learned potential PET-MAD, relaxations of the shaken end members, with the choice of their supercell (105 atoms): 46 s on 4 vCPUs (AMD EPYC).", "HSE06 single point with band energies, 4 runs (3 atoms, bands at 3 k-points): from 8 s (35 k-points) to 11 s (6×6×6 k-mesh) on 16 vCPUs (AMD EPYC), summing to 38 s.", "icet and the learned potential PET-MAD, search for a special quasirandom structure, and its relaxation to start DFT from (105 atoms): 33 s on 4 vCPUs (AMD EPYC).", "r²SCAN+SOC single point with band energies, 2 runs (3 atoms, 35 k-points, bands at 3 k-points): 5 to 6 s each on 4 vCPUs (AMD EPYC).", "r²SCAN+SOC single point with band energies (105 atoms, 1 k-point, bands at 2 k-points): 1.7 min on 16 vCPUs (AMD EPYC).", "HSE06 single point with unfolded bands (105 atoms, 1 k-point, bands at 2 k-points): 13 min on 32 vCPUs (AMD EPYC).", "Together these used 8.4 vCPU-hours.", "Its runs, timed or not, include those on its pure end members."]}}